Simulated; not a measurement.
{"formula": "Co2TiSn", "space_group": "Fm-3m", "property": "relaxed structure and ground state", "method": {"name": "r²SCAN+D4", "program": "dft", "in_general": "The crystal is relaxed with density functional theory in a plane-wave PAW code, using r²SCAN+D4, with spin. That is r²SCAN, a meta-GGA functional, with the D4 correction for dispersion forces. DFT starts from a learned potential's guess (PET-MAD or PET-OMat) where that lies near the starting structure, and from the starting structure too where the guess goes far. A few collinear magnetic orders are tried wherever a moment survives, and the relaxation keeps the starting symmetry unless such an order lowers it. All this is at 0 K, for perfectly ordered crystals, without zero-point energy, spin–orbit coupling or a Hubbard U. D4 adds an attraction between pairs of atoms, whose strength goes by their elements, their numbers of neighbours and their estimated charges, and a term for triples. For many elements the pairs' strength can change abruptly with the number of neighbours, which put steps of up to 40 meV per atom in the energies of their measured crystals as we scaled the cells. Such steps turned up with Be, Na, Mg, K, Ca, Cr, Mn, Fe, Co, Ni, Rb, Sr, Tc, Ru, Pd, In, Sn, Cs, Ba, Eu, Re, Os, Tl and Pb, though seldom with some of them. Smaller ones, of up to about 7 meV per atom, also turned up with some of the other elements, most often Mo and W.", "caveats": ["Grey tin, the reference for Sn, really lies about 0.02 eV per atom below white tin, the metal (Mehl et al., arXiv:2010.07168), and r²SCAN makes that 0.13. So a metal's formation energy can be about 0.1 eV too high for each Sn atom, as our fit to measured intermetallics also finds, with a wide scatter. That changes its energy above competing phases only as far as elemental Sn is one of those competing phases.", "r²SCAN puts the magnetic metals Cr, Fe and Co too low in energy beside many of their compounds, so one that has been made can seem unstable, most of all where that element is among its competing phases. In our tests, the formation energies of CoSb, Co₂P, Zr₂Co, HfCo₂, FeGe, FeSi and Cr₃Si lay about 0.1 to 0.2 eV per atom above measured ones, but those of Pt's alloys with Cr or Fe (CrPt₃, FePt, FePt₃ and Fe₃Pt) lay about as far below."]}, "notes": ["r²SCAN puts the magnetic metals Cr, Fe and Co too low in energy beside many of their compounds, so one that has been made can seem unstable, most of all where that element is among its competing phases. In our tests, the formation energies of CoSb, Co₂P, Zr₂Co, HfCo₂, FeGe, FeSi and Cr₃Si lay about 0.1 to 0.2 eV per atom above measured ones, but those of Pt's alloys with Cr or Fe (CrPt₃, FePt, FePt₃ and Fe₃Pt) lay about as far below. Grey tin, the reference for Sn, really lies about 0.02 eV per atom below white tin, the metal (Mehl et al., arXiv:2010.07168), and r²SCAN makes that 0.13. So a metal's formation energy can be about 0.1 eV too high for each Sn atom, as our fit to measured intermetallics also finds, with a wide scatter. That changes its energy above competing phases only as far as elemental Sn is one of those competing phases.", "The dispersion term of r²SCAN+D4 can change abruptly with an atom's number of neighbours. As we scaled measured crystals' cells, this put steps of up to 9 meV per atom in the energies of some with Co, and of up to 7 meV per atom in the energies of some with Sn. We didn't check this crystal or its elements' references for such a step. One could make its cell and energy wrong."], "structure": {"cell": {"a": 6.04}, "sites": [["Co", "8c", 0.25, 0.25, 0.25], ["Ti", "4a", 0, 0, 0], ["Sn", "4b", 0.5, 0.5, 0.5]], "relaxed_in": "r²SCAN+D4", "starting_structure": "a measured one from the Crystallography Open Database", "before_relaxation": {"space_group": "Fm-3m", "cell": {"a": 6.076}, "sites": [["Co", "8c", 0.25, 0.25, 0.25], ["Ti", "4a", 0, 0, 0], ["Sn", "4b", 0.5, 0.5, 0.5]]}}, "values": {"volume_Å3_per_atom": 13.77, "density_g_per_cm3": 8.57, "formation_energy_eV_per_atom": -0.395, "band_gap_eV": 0.0, "magnetic_order": "ferromagnetic", "net_spin_moment_μB_per_formula_unit": 2.0, "largest_atomic_spin_moment_μB": 1.24}, "measured": ["Measured at an unlisted temperature: a = 6.076 Å (Journal of Magnetism and Magnetic Materials 30, 374, 1983; COD 1525529). The relaxed volume is 1.8% smaller."], "notes_on_the_results": {"notes": ["Relaxed Co₂TiSn: space group Fm-3m, 4 atoms in the primitive cell, 13.77 Å³ per atom, 8.57 g/cm³", "Neighbours: Co has 4 Ti at 2.62 Å, 4 Sn at 2.62 Å and 6 Co at 3.02 Å. Ti has 8 Co at 2.62 Å and 6 Sn at 3.02 Å. Sn has 8 Co at 2.62 Å and 6 Ti at 3.02 Å.", "Formation energy: −0.395 eV per atom, from ferromagnetic fcc Co (space group Fm-3m; r²SCAN+D4 puts this form 26 meV per atom lower than hcp Co), ω-Ti (space group P6/mmm; r²SCAN+D4 puts this form 18 meV per atom lower than hcp Ti) and grey Sn (space group Fd-3m).", "Magnetism: ferromagnetic, with a net moment of 2.00 μB per formula unit (μ₀M = 0.423 T). The moments within atomic spheres, whose radii are about 0.4 of each atom's shortest bond and so grow with it, are Co 1.24, Ti −0.22 μB.", "This is the lowest state found from eight collinear starts. On the structure relaxed from parallel spins, rougher runs with fewer k-points give the states these energies in meV per Co, by the share of Co–Co pairs that are opposed: parallel, 0; 1/6 at 3.02 Å, +61; 1/3 at 3.02 Å, +125; half at 3.02 Å, +138; all at 3.02 Å (0.9 μB on Co), +352. With each relaxed and with the full k-points, the best other state of short period lies 124 meV per Co higher. An order that turns over less often, as with two layers up and two down, or unevenly, as with one spin in four, lies closer to parallel spins, at +61 meV per Co in the rougher runs, but isn't counted as the best other state. The list leaves out further states, from +164 up.", "Band gap (r²SCAN+D4): none, so it is a metal. Its electrons could fill whole bands, but these overlap the next by at least 0.88 eV. The density of states at the Fermi level, averaged over about 0.1 eV, is 0.21 per eV per atom. Its spin polarisation is 100%, in favour of the majority spin. It is a half-metal: the minority spin has a gap of 1.11 eV, with the Fermi level 0.27 eV above the gap's lower edge."]}, "run_times": {"this_calculation": ["r²SCAN+D4 single point, 10 runs: from 3 s (4 atoms, 8×8×8 k-mesh, light settings) to 16 s (8 atoms, 864 k-points, spin-polarised) on 4 vCPUs (AMD EPYC), summing to 78 s.", "r²SCAN+D4 relaxation (4 atoms, 9×9×9 k-mesh, spin-polarised, 5 steps): 5 s on 4 vCPUs (AMD EPYC).", "r²SCAN+D4 relaxation, 4 runs (spin-polarised): from 6 s (8 atoms, 392 k-points, 5 steps) to 22 s (8 atoms, 768 k-points, 5 steps) on 16 vCPUs, summing to 63 s.", "r²SCAN+D4 single point (4 atoms, 8×8×8 k-mesh, spin-polarised, light settings): 4 s on 4 vCPUs (AMD EPYC).", "r²SCAN+D4 single point with band energies, 3 runs (4 atoms, 16×16×16 k-mesh, spin-polarised): from 7 s (bands at 6 k-points) to 9 s (bands at 132 k-points) on 4 vCPUs (AMD EPYC), summing to 24 s.", "Together these used 24 vCPU-minutes."]}}